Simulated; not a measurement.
{"formula": "Ag4CdSi2S7", "space_group": "Cc", "property": "point defect", "of": {"defect": "Li on Cd's site"}, "method": {"name": "r²SCAN supercell at one k-point, searched from several starting structures in PBEsol, corrected for its size, and set against HSE06's band edges", "program": "VASP 6.6.1, with our DFT code for the band edges and the permittivity, and pydefect 0.10.1 for the correction", "known_error": "Twenty-four acceptors' levels were 0.26 eV from measured ones on average, and mostly too deep; formation energies were 0.5 eV off for Schottky and Frenkel pairs, nearly all in halides, and a like calculation of neutral oxygen vacancies was 0.8 eV off."}, "notes": ["Charges from +1 to −1 were calculated, in a supercell of 84 atoms whose images lie 10.6 Å apart. There, at one mean-value k-point, away from Γ, VASP relaxed ten defect structures with PBEsol, and then, with r²SCAN, the best at each charge that the defect held. A relaxation stops, often at its first step in the second functional, once it is predicted to gain under 4 meV more in the first or 8 meV in the second, and that gain is counted. One that runs out of steps may have up to 50 meV left. The size correction (after Kumagai and Oba) uses a static permittivity of 9.4 to 9.5 by axis.", "Only the nearest neighbours are listed, so longer bonds may be left out.", "The remaining notes are on the crystal's structure and ground state.", "r²SCAN puts Cu's and Ag's filled d levels too high, so such a compound's gap is typically 0.6 to 1.1 eV too narrow, and can close."], "values": {"host_band_gap_eV": 2.38, "stable_charges": [0, -1], "transition_levels": [{"charges": "0/-1", "above_valence_band_eV": 0.18, "below_conduction_band_eV": 2.2, "kind": "shallow acceptor"}], "formation_energy_with_fermi_level_at_valence_band_top_eV": {"+1": 0.99, "0": 0.58, "-1": 0.76}, "formation_energy_with_fermi_level_in_mid_gap_eV": -0.43, "growth_for_these_energies": {"favours_the_defect": "most", "chemical_potentials_from_elements_at_0_K_eV": {"Li": -2.54, "Cd": -1.78}, "in_equilibrium_with": ["elemental S", "solid SiS₂ from the Materials Project", "solid Ag₁₀Si₃S₁₁ from the Materials Project", "solid Ag₂CdSiS₄ (structure by analogy)", "solid Li₂CdSiS₄ from Alexandria"]}}, "structure": {"cell": {"a": 17.219, "b": 6.712, "c": 10.566, "beta": 93.35}, "sites": [["Ag", "4a", 0, 0.1034, 0], ["Ag", "4a", 0.0675, 0.2875, 0.3618], ["Ag", "4a", 0.219, 0.3033, 0.077], ["Ag", "4a", 0.2705, 0.1688, 0.46], ["Cd", "4a", 0.426, 0.1659, 0.1719], ["Si", "4a", 0.1362, 0.1856, 0.7157], ["Si", "4a", 0.3457, 0.3276, 0.7883], ["S", "4a", 0.0475, 0.3237, 0.8185], ["S", "4a", 0.1088, 0.1121, 0.1717], ["S", "4a", 0.1591, 0.3472, 0.5535], ["S", "4a", 0.2416, 0.1769, 0.8528], ["S", "4a", 0.3173, 0.3661, 0.2633], ["S", "4a", 0.3861, 0.1952, 0.6218], ["S", "4a", 0.4312, 0.2795, 0.9381]], "relaxed_in": "r²SCAN", "starting_structure": "a guess, made by putting other elements into another crystal's structure, and relaxing or resizing it with learned potentials"}, "ground_state": {"method": "r²SCAN", "program": "our DFT code", "energy_above_hull_meV_per_atom": 5, "magnetic_order": "none"}, "notes_on_the_results": {"notes": ["Aligned by the mean electrostatic potential, HSE06's valence-band top lies 0.50 eV below r²SCAN's, and its conduction-band bottom 0.19 eV above r²SCAN's, whose gap is 1.69 eV with the supercell's settings. Unless it is said below, a deep level stays put while those edges move, so its depth changes by that edge's shift.", "The level (0/−1) is shallow: no deeper state of its hole was found by a search that began in PBEsol, and a hydrogen-like model with a calculated band mass of 1.2 free-electron masses binds it by roughly 0.18 eV. No positive state was found to be stable in the gap (though the crossing (+1/−1) lies only 0.12 eV inside the valence band).", "At a charge of −1, it has 4 S at 2.46 to 2.52 Å, where Cd had 4 S at 2.53 to 2.59 Å.", "At a charge of +1 it or the atoms near it can rearrange, but the best such structure that was found misses being stable by 0.42 eV where it comes nearest: it has 4 S at 2.39 to 2.68 Å, where Cd had 4 S at 2.53 to 2.59 Å, and lies 0.3 Å off the site, and one S atom has moved 1.0 Å off its site, and two S have formed a bond of 2.17 Å.", "These energies put the crystal 5 meV per atom above its competing phases of other formulas, which is within the functional's error, so it is taken as level with them, which narrows the chemical potentials' range or fixes them.", "With the Fermi level less than 1.62 eV below the conduction-band bottom its energy is below zero, so it would form until it had pushed the Fermi level back."]}, "run_times": {"this_property": ["Our DFT code, r²SCAN single point (28 atoms, 24 k-points): 44 s on 4 vCPUs (AMD EPYC).", "Our DFT code, HSE06 single point with band energies (28 atoms, 30 k-points, bands at 2 k-points): 7.4 min on 32 vCPUs (AMD EPYC).", "Our DFT code, r²SCAN single point with band energies (28 atoms, 36 k-points, bands at 4 k-points): 16 s on 16 vCPUs (AMD EPYC).", "Our DFT code, r²SCAN DFPT Γ-point phonons, permittivity and Born charges with their ground state (28 atoms, 24 k-points, further k-points of its own for the field's response): 5.5 min on 16 vCPUs (AMD EPYC).", "pydefect, finite-size charge corrections, 9 runs: 2 s each on 4 vCPUs (Intel Xeon), summing to 18 s.", "Its runs, timed or not, include those on the perfect crystal, and any on an element, but not those behind its hull of competing phases."]}}